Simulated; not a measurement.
{"formula": "K2Ga2Se3", "space_group": "C2/m", "property": "band gap", "method": {"name": "HSE06, without phonons or spin–orbit coupling, but for the values that name the coupling", "program": "dft", "known_error": "In our tests on 150 semiconductors to which it gave 1 to 4 eV, HSE06 missed the measured gap by 0.3 eV on average, and was up to about 1 eV too narrow in ionic ones."}, "notes": ["Coordinates of k are in the reciprocal axes of the conventional cell."], "values": {"band_gap_eV": 2.12, "gap_type": "direct", "valence_top_at": "zone-boundary point k = (0, 0, 0.5)", "conduction_bottom_at": "zone-boundary point k = (0, 0, 0.5)", "least_direct_gap_eV": 2.12, "band_gap_with_spin_orbit_eV": 2.1}, "structure": {"cell": {"a": 7.063, "b": 12.217, "c": 9.221, "beta": 104.64}, "sites": [["K", "2a", 0, 0, 0], ["K", "2d", 0, 0.5, 0.5], ["K", "4g", 0, 0.345, 0], ["Ga", "8j", 0.0446, 0.1683, 0.636], ["Se", "4i", 0.2242, 0, 0.7409], ["Se", "8j", 0.2379, 0.1784, 0.2511]], "relaxed_in": "r²SCAN+rVV10", "starting_structure": "a calculated one from the Open Quantum Materials Database"}, "ground_state": {"method": "r²SCAN+rVV10", "program": "dft", "energy_above_hull_meV_per_atom": 0, "band_gap_eV": 1.69, "magnetic_order": "none"}, "notes_on_the_results": {"notes": ["The gap with spin–orbit coupling is HSE06's, less the 0.02 eV that the coupling takes from the gap in r²SCAN on this structure."]}, "run_times": {"this_property": ["HSE06 single point with band energies (14 atoms, 24 k-points, bands at 2 k-points): 16 s on 16 vCPUs (AMD EPYC).", "r²SCAN single point, 2 runs (14 atoms): 10 s (24 k-points) and 21 s (96 k-points) on 4 vCPUs (Intel Xeon).", "r²SCAN single point with band energies (14 atoms, 24 k-points, bands at 49 k-points): 7 s on 16 vCPUs (AMD EPYC).", "r²SCAN single point with band energies (14 atoms, 24 k-points, bands at 6 k-points): 12 s on 4 vCPUs (Intel Xeon).", "r²SCAN+SOC single point with band energies (14 atoms, 24 k-points, with a search for the band edges over many further k-points): 27 s on 16 vCPUs (AMD EPYC).", "Together these used 16 vCPU-minutes.", "Of these, the runs added for a study of the band edges with spin–orbit coupling (methods run: r²SCAN, r²SCAN+SOC) used 12 vCPU-minutes.", "A calculation may also rest on runs that weren't added for it."]}}